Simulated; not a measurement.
{"formula": "YInO3", "space_group": "P6_3cm", "property": "point defect", "of": {"defect": "Mn on In's site"}, "method": {"name": "HSE06 supercell at one k-point, with the atoms relaxed from where r²SCAN left them after a search in PBEsol, and corrected for its size, with r²SCAN's changes of energy in a larger supercell of 210 atoms", "program": "VASP 6.6.1, with our DFT code for the band gap and the permittivities, and pydefect 0.10.1 for the correction", "known_error": "Twelve levels of V to Ni in five semiconductors, none an oxide or halide, lay 0.2 eV too near the valence band on average and up to 0.75; those tests had no larger supercell and no relaxation in the hybrid."}, "notes": ["Charges from +4 to −2 were calculated, in a supercell of 90 atoms whose images lie 10.9 Å apart. There, at one mean-value k-point, away from Γ, VASP relaxed 54 defect structures with PBEsol, and then, with r²SCAN, the best at each charge that the defect held. A relaxation stops, often at its first step in the second functional, once it is predicted to gain under 4 meV more in the first or 8 meV in the second, and that gain is counted. One that runs out of steps may have up to 50 meV left. The size correction (after Kumagai and Oba) uses a static permittivity of 12.5 to 12.7 by axis.", "Only the nearest neighbours are listed, so longer bonds may be left out.", "The remaining notes are on the crystal's structure and ground state.", "The gap in r²SCAN is typically 20 to 30% too narrow, by our tests."], "caution": "Some of these results are doubtful; see the notes after them.", "values": {"host_band_gap_eV": 3.59, "stable_charges": [2, 1, 0, -1], "further_charges_may_be_stable": true, "transition_levels": [{"charges": "+2/+1", "above_valence_band_eV": 0.29, "below_conduction_band_eV": 3.3}, {"charges": "+1/0", "above_valence_band_eV": 0.75, "below_conduction_band_eV": 2.84}, {"charges": "0/-1", "above_valence_band_eV": 3.0, "below_conduction_band_eV": 0.59}], "capture_of_a_carrier": {"charge_before": 1, "captures": "electron", "zero_phonon_line_eV": 2.84, "relaxation_energy_eV": 1.19, "mean_phonon_energy_meV": 73, "huang_rhys_factor": 16.4, "classical_barrier_to_nonradiative_capture_eV": 0.57, "emission_peak_if_radiative_eV": 1.65, "emission_width_at_300_K_eV": 0.74}}, "structure": {"cell": {"a": 6.288, "c": 12.27}, "sites": [["Y", "2a", 0, 0, 0], ["Y", "4b", "1/3", "2/3", 0.0356], ["In", "6c", 0.3334, 0, 0.2702], ["O", "2a", 0, 0, 0.3022], ["O", "4b", "1/3", "2/3", 0.2422], ["O", "6c", 0.3059, 0, 0.0991], ["O", "6c", 0.3622, 0, 0.4397]], "relaxed_in": "r²SCAN", "starting_structure": "a measured one from the Crystallography Open Database"}, "ground_state": {"method": "r²SCAN", "program": "our DFT code", "energy_above_hull_meV_per_atom": 4, "magnetic_order": "none"}, "notes_on_the_results": {"notes": ["VASP then relaxed the perfect cell and eight of the defect's structures in HSE06, on the same lattice. The perfect cell's atoms moved by up to 0.01 Å, which gained 0.01 eV, and the defect's structures were given the same moves beforehand. The valence-band top is the perfect cell's highest level, moved by r²SCAN's step from its k-point to the true top. The gap of 3.59 eV is HSE06's by our DFT code on r²SCAN's structure, plus the 0.02 eV by which relaxing widened it at the cell's k-point.", "With r²SCAN, VASP also relaxed the states that are stable or nearly so in a larger supercell, of 210 atoms whose images lie 13.8 Å apart, and corrected them likewise. That changed their energies by −0.04 eV at +2, 0.00 eV at +1, −0.02 eV at 0 and 0.00 eV at −1. HSE06 wasn't run in that cell, and its energies at those charges are given the same changes.", "As the Fermi level rises through the gap, the defect's charge goes from +2 to +1, then 0, then −1. (+2/+1) lies 0.29 eV above the valence-band top and 3.30 eV below the conduction-band bottom. (+1/0) lies 0.75 eV above the valence-band top and 2.84 eV below the conduction-band bottom. (0/−1) lies 3.00 eV above the valence-band top and 0.59 eV below the conduction-band bottom.", "Counting from the valence-band top, the study from r²SCAN's energies, in HSE06's gap of 3.57 eV on r²SCAN's structure, has (+2/+1) at 0.81 eV; (+1/0) at 1.38 eV; (0/−1) at 3.35 eV.", "At a charge of +2, with two unpaired electrons and 84% of the atoms' spin on one Mn, it has 5 O at 1.76 to 1.93 Å, where In had 5 O at 2.08 to 2.13 Å. At a charge of +1, with three unpaired electrons and 93% of the atoms' spin on one Mn, it has 5 O at 1.86 to 1.93 Å, where In had 5 O at 2.08 to 2.13 Å. At a charge of 0, with four unpaired electrons and 97% of the atoms' spin on one Mn, it has 5 O at 1.91 to 2.04 Å, where In had 5 O at 2.08 to 2.13 Å. At a charge of −1, with five unpaired electrons and 96% of the atoms' spin on one Mn, it has 5 O at 2.10 to 2.16 Å, where In had 5 O at 2.08 to 2.13 Å.", "In HSE06 some of the charge is in a band at a charge of −2, so that state is left out.", "At a charge of −2 the run of a structure that isn't among the stable ones in r²SCAN didn't finish soundly, and is left out.", "The defect's own relaxation in HSE06 gained 0.87 eV at +4, 0.04 eV at +2, 0.01 eV at +1, 0.01 eV at 0 and 0.07 eV at −1.", "At a charge of +1 the defect can capture an electron from the conduction-band bottom, which frees 2.84 eV. The atoms then move, by 1.7 amu^½ Å in mass-weighted distance, and give 1.19 eV to phonons, so the emission peaks at 1.65 eV. Of that relaxation, 0.30 eV is the correction for the cell's size, mostly for the ions' polarisation beyond it. The motion and its forces are only those within the cell. By the forces that set off that motion, the phonons' mean energy is 73 meV, and so the Huang–Rhys factor is 16. That makes the band 0.69 eV wide at half its height in the cold, and 0.74 eV at 300 K. The two states' parabolas cross 0.57 eV up, which is the classical barrier to capture without light. Any error in HSE06's gap passes into these energies. Stiff modes rule the phonons' mean energy, so the Huang–Rhys factor is a lower bound. This isn't the light of a transition within Mn's own d or f shells, which wasn't calculated. In our one test, HSE06 put the emission of C in GaN 0.6 eV too low.", "At a charge of 0 at least one starting structure didn't settle, or rearranged the whole cell, and is left out. Where Mn has a partly filled d or f shell, its levels are less sure, since its starting structures and spins come from semilocal functionals, and a hybrid too can misplace such a shell. That near the valence-band top, and at so high a charge, (+2/+1) may not lie in the gap at all, given the error of the correction for the cell's size.", "HSE06 often makes so wide a gap too narrow, by a few tenths of an eV or, in the widest, by over 2 eV, so levels may lie further from one edge or both than is given, and one just inside the true gap may be missed.", "The remaining notes are on the crystal's structure and ground state.", "Learned potentials relaxed some other structures of this formula and put them higher, and DFT didn't calculate them, so one may still be lower."]}, "run_times": {"this_property": ["Our DFT code, r²SCAN single point (30 atoms, 32 k-points): 22 s on 4 vCPUs (Intel Xeon 6975P-C).", "Our DFT code, HSE06 single point with band energies (30 atoms, 32 k-points, bands at 3 k-points): 97 s on 16 vCPUs (AMD EPYC).", "Our DFT code, r²SCAN single point with band energies (30 atoms, 75 k-points, bands at 4 k-points): 42 s on 4 vCPUs (Intel Xeon Platinum 8488C).", "Our DFT code, r²SCAN DFPT Γ-point phonons, permittivity and Born charges with their ground state (30 atoms, 75 k-points, further k-points of its own for the field's response): 14 min on 4 vCPUs (Intel Xeon Platinum 8375C).", "pydefect, finite-size charge corrections, 60 runs: 1 to 5 s each on 4 vCPUs, summing to 2.7 min.", "Its runs, timed or not, include those on the perfect crystal, and the semilocal search for the defect's structures."]}}